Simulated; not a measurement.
{"formula": "Ba2NdRuO6", "space_group": "Fm-3m", "property": "phonon spectrum", "method": {"name": "harmonic phonons by finite displacements in r²SCAN", "program": "Our DFT code for the forces and phonopy 4.13 for the interpolation, with our own scripts for the force constants and sums", "known_error": "In our tests of r²SCAN, 11 of 136 crystals with a measured structure had an imaginary mode, and in 7 crystals whose lowest mode was at 20i to 73i cm⁻¹, VASP's lay within 9 cm⁻¹ of it."}, "notes": ["The force constants are from frozen waves at 4 distinct wavevectors, on a superlattice that is at least 12 Å across.", "Its magnetic state has less symmetry than its space group, as has any distortion that comes with it, which can split modes, and where it makes two kinds of one named point, the softer is listed.", "The LO–TO splitting is from Born charges and ε∞ found by perturbation theory in our DFT code with PBEsol+U, on the crystal as relaxed in PBEsol+U, with a U of 3.5 eV on Ru, so the longitudinal modes and the highest frequency are less sure than the rest.", "The zone's boundary is listed only where a wave doubles the cell.", "The dispersion's lines are in the reciprocal axes of the conventional cell, and run from Γ up to the wave that doubles the primitive cell. A point with * is interpolated, which is least sure for the lowest branches, and can make a real mode imaginary. At ζ = 0 the longitudinal modes have their shift for that direction. The moments make some equivalent directions unlike. Each line is only one of those, and its indices don't say which.", "A negative frequency is an imaginary one.", "Our tests of these vibrations against measurement had no crystal with a partly filled 4f shell in the core.", "The remaining notes are on the crystal's structure and ground state.", "Nd is calculated as trivalent, with its 4f electrons held in the core, so their moment and levels are left out. Its PAW file is pslibrary's, regenerated with an added f projector that was set by agreement with VASP.", "r²SCAN can choose the wrong magnetic order, or give one to a crystal that really has none."], "caution": "Some of these results are doubtful; see the notes after them.", "values": {"has_imaginary_modes": true, "most_imaginary_frequency_cm-1": -79, "most_imaginary_at": "Γ", "highest_frequency_cm-1": 775, "optical_frequencies_at_gamma_cm-1": [-79, -78, -78, 87, 88, 88, 88, 88, 88, 187, 187, 190, 227, 227, 233, 341, 341, 343, 349, 350, 350, 533, 533, 536, 570, 577, 775], "frequencies_at_zone_boundary_cm-1": {"X": [-33, 57, 57, 65, 67, 67, 106, 106, 120, 121, 171, 171, 186, 186, 194, 241, 241, 260, 310, 310, 361, 361, 386, 412, 527, 527, 539, 576, 696, 748], "L": [66, 66, 76, 77, 78, 78, 78, 99, 101, 136, 137, 172, 172, 179, 193, 208, 266, 268, 327, 329, 347, 347, 377, 403, 556, 561, 570, 573, 740, 749]}, "dispersion_cm-1": {"(ζ, 0, 0)": {"ζ = 0": [-79, -78, -78, 0, 0, 0, 87, 88, 88, 88, 88, 114, 187, 190, 226, 227, 233, 244, 341, 343, 349, 350, 350, 375, 533, 536, 570, 577, 687, 775], "ζ = 1/2*": [-59, 44, 45, 77, 78, 78, 88, 91, 97, 100, 100, 148, 193, 193, 194, 238, 241, 242, 322, 324, 359, 362, 369, 393, 537, 538, 556, 585, 706, 767], "ζ = 1": [-28, 55, 56, 66, 66, 66, 106, 108, 121, 122, 169, 171, 187, 187, 195, 245, 248, 254, 308, 311, 359, 362, 388, 410, 528, 529, 538, 583, 698, 752]}, "(ζ, ζ, 0)": {"ζ = 0": [-79, -78, -78, 0, 0, 0, 87, 88, 88, 88, 88, 114, 187, 190, 226, 227, 233, 244, 341, 343, 349, 350, 350, 375, 533, 536, 570, 577, 687, 775], "ζ = 1/2*": [51, 66, 72, 77, 82, 87, 91, 91, 106, 112, 134, 160, 167, 190, 199, 227, 250, 268, 328, 335, 337, 343, 394, 395, 544, 549, 564, 575, 724, 754], "ζ = 1": [-33, 57, 57, 65, 67, 67, 106, 106, 120, 121, 171, 171, 186, 186, 194, 241, 241, 260, 310, 310, 361, 361, 386, 412, 527, 527, 539, 576, 696, 748]}, "(ζ, ζ, ζ)": {"ζ = 0": [-79, -78, -78, 0, 0, 0, 87, 88, 88, 88, 88, 114, 187, 189, 226, 227, 233, 244, 341, 342, 349, 350, 350, 376, 533, 535, 570, 577, 688, 775], "ζ = 1/4*": [-26, 42, 44, 51, 51, 72, 83, 83, 88, 107, 107, 123, 184, 186, 220, 229, 245, 249, 333, 333, 350, 351, 363, 390, 541, 543, 574, 579, 704, 771], "ζ = 1/2": [66, 66, 76, 77, 78, 78, 78, 99, 101, 136, 137, 172, 172, 179, 193, 208, 266, 268, 327, 329, 347, 347, 377, 403, 556, 561, 570, 573, 740, 749]}}, "density_of_states": {"bin_width_cm-1": 40, "percent_of_modes": [1, 16, 13, 8, 10, 5, 7, 2, 11, 5, 2, 0, 0, 8, 5, 0, 0, 2, 4, 1], "percent_imaginary": 1.1}, "mean_frequency_cm-1": null, "zero_point_energy_meV_per_atom": null, "vibrational_entropy_J_per_K_mol_atoms": null, "isochoric_heat_capacity_J_per_K_mol_atoms": null}, "structure": {"cell": {"a": 8.516}, "sites": [["Ba", "8c", 0.25, 0.25, 0.25], ["Nd", "4a", 0, 0, 0], ["Ru", "4b", 0.5, 0.5, 0.5], ["O", "24e", 0.2708, 0, 0]], "relaxed_in": "r²SCAN", "starting_structure": "a calculated one from the Materials Project"}, "ground_state": {"method": "r²SCAN", "program": "our DFT code", "energy_above_hull_meV_per_atom": 0, "magnetic_order_without_4f_moments": "antiferromagnetic"}, "notes_on_the_results": {"notes": ["There are imaginary modes at 3 of the 4 wavevectors that were calculated. The lowest calculated mode is 79i cm⁻¹ at Γ. It has 100% of its kinetic energy on O. O moves furthest. So the crystal would distort at 0 K, unless zero-point motion prevents it. Heat can make such a structure stable, which harmonic phonons can't show.", "The optical frequencies at Γ are without the shift of the longitudinal modes, which takes none above the highest.", "The sums over the modes don't count as values, since they need every mode to be real. With every imaginary mode, which is 1.1% of all, taken as a real one of the same size, the sums over the zone give a mean frequency of 274 cm⁻¹, a zero-point energy of 51.0 meV per atom, and at 298 K an entropy of 28.0 and a heat capacity of 20.8 J/(K·mol of atoms). The lowest gap in the spectrum runs from 272 to 307 cm⁻¹.", "The forces are those of its calculated antiferromagnetic order at 0 K.", "The remaining notes are on the crystal's structure and ground state.", "Without a U, the gap in r²SCAN of a compound with moments on an open d shell can be several times too narrow.", "The ground state leaves out spin–orbit coupling, which is strong on Ru, and can change or remove the moments, and with them the order and any gap."]}, "run_times": {"this_property": ["Our DFT code, r²SCAN single point, 30 runs (spin-polarised): from 37 s (20 atoms, 256 k-points) to 7.2 min (40 atoms, 128 k-points) on 16 vCPUs, summing to 94 min.", "Our DFT code, PBEsol+U single point, 2 runs (20 atoms, spin-polarised): 18 s (150 k-points) and 30 s (36 k-points) on 4 vCPUs.", "Our DFT code, PBEsol+U relaxation (20 atoms, 36 k-points, spin-polarised, 5 steps): 48 s on 4 vCPUs (AMD EPYC).", "Our DFT code, PBEsol+U single point with band energies, 3 runs (20 atoms, 150 k-points, spin-polarised): from 14 s (bands at 32 k-points) to 26 s (bands at 66 k-points) on 16 vCPUs (Intel Xeon), summing to 56 s.", "Our DFT code, PBEsol+U DFPT permittivity and Born charges with their ground state (20 atoms, 72 k-points, 144-point k-mesh for the field's response in a reduced basis, spin-polarised): 5.7 min on 16 vCPUs (Intel Xeon).", "phonopy, phonon spectrum and thermal properties from given force constants (10 atoms): 3 s on 4 vCPUs (AMD EPYC).", "phonopy, phonon density of states from given force constants (10 atoms): 2 s on 4 vCPUs (AMD EPYC).", "phonopy, phonon dispersion from given force constants (10 atoms): 2 s on 4 vCPUs (AMD EPYC).", "Together these used 27 vCPU-hours."]}}